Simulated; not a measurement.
{"formula": "C5H5AlBr3N", "space_group": "P2_1/c", "property": "orbital make-up of the electronic states", "method": {"name": "r²SCAN+rVV10, with Löwdin's projections of the states", "program": "our DFT code", "known_error": "In our tests on 61 crystals, our DFT code and VASP agreed within 0.05 eV on a centre and 1 point on a share nine times in ten, but another choice of orbitals often changes a share by 10 to 60% of itself, and typically moves a centre by 0.1 eV, or by 0.3 for an early metal's d and 0.7 for a metal's p."}, "notes": ["Our DFT code projects the states on free atoms' orbitals, made orthogonal by Löwdin's method, and our own script averages over energy, so counts and shares are approximate.", "A shell's centre is the mean energy of the middle 80% of its filled states, over all its element's atoms, and its marks are the means around their 10% and 90% points. Its count includes its share of the bonds, so a formally empty shell has one too.", "What a shell has below the lowest energy that is counted, as in the 2s bands of N, O and F, is left out, so its count can be short.", "Energies are from the valence-band top, and states are counted down to −12 eV. A shell may have gaps between its marks, so its centre is a mean and needn't be a level. Weight in a distant band can pull a mark far out, and the centre too.", "The shares of the highest filled and the lowest empty state are means over any states that are degenerate with them. Those within 0.3 eV can differ, since a flatter band nearby can outweigh that state.", "The rest of the states lies in shells that aren't named, such as most elements' outer s, or in no orbital, as between the atoms.", "These states are calculated without spin–orbit coupling, which would split Br 4p.", "The remaining notes are on the crystal's structure and ground state.", "In a crystal of molecules, the gap in r²SCAN+rVV10 was typically 35 to 45% narrower than by G₀W₀ in our tests."], "values": {"filled_shells": {"N 2p": {"electrons_per_atom": 3.6, "centre_eV": -4.95, "lower_mark_eV": -9.8, "upper_mark_eV": -1.7}, "H 1s": {"electrons_per_atom": 0.7, "centre_eV": -5.4, "lower_mark_eV": -9.6, "upper_mark_eV": -2.7}, "Al 3p": {"electrons_per_atom": 1.0, "centre_eV": -2.28, "lower_mark_eV": -5.1, "upper_mark_eV": -1.0}, "C 2p": {"electrons_per_atom": 2.8, "centre_eV": -4.47, "lower_mark_eV": -9.4, "upper_mark_eV": -0.9}, "Br 4p": {"electrons_per_atom": 5.4, "centre_eV": -1.05, "lower_mark_eV": -2.8, "upper_mark_eV": -0.2}}, "shares_within_0.3_eV_of_the_valence_band_top_percent": {"Br 4p": 93, "C 2p": 6, "the rest": 1}, "shares_within_0.3_eV_of_the_conduction_band_bottom_percent": {"C 2p": 71, "N 2p": 21, "Al 3p": 2, "Br 4p": 1, "the rest": 4}, "shares_of_the_highest_filled_state_percent": {"Br 4p": 98, "C 2p": 1}, "shares_of_the_lowest_empty_state_percent": {"C 2p": 72, "N 2p": 20, "Al 3p": 2, "Br 4p": 1, "the rest": 5}}, "structure": {"cell": {"a": 6.618, "b": 16.008, "c": 10.114, "beta": 116.87}, "sites": [["N", "4e", 0.2283, 0.1972, 0.2203], ["H", "4e", 0.1088, 0.7128, 0.4302], ["H", "4e", 0.1048, 0.5379, 0.7147], ["H", "4e", 0.2026, 0.5624, 0.4368], ["H", "4e", 0.4393, 0.6703, 0.1303], ["H", "4e", 0.4956, 0.0179, 0.3712], ["Al", "4e", 0.3054, 0.1864, 0.7182], ["C", "4e", 0.0182, 0.1675, 0.1359], ["C", "4e", 0.0314, 0.5836, 0.3678], ["C", "4e", 0.1399, 0.0283, 0.2167], ["C", "4e", 0.3565, 0.0589, 0.304], ["C", "4e", 0.3946, 0.1436, 0.304], ["Br", "4e", 0.029, 0.1248, 0.5126], ["Br", "4e", 0.3379, 0.1266, 0.9325], ["Br", "4e", 0.3494, 0.6865, 0.7841]], "relaxed_in": "r²SCAN+rVV10", "starting_structure": "a measured one from the Crystallography Open Database"}, "ground_state": {"method": "r²SCAN+rVV10", "program": "our DFT code", "energy_above_hull_meV_per_atom": 148, "magnetic_order": "none"}, "run_times": {"this_property": ["Our DFT code, r²SCAN+rVV10 single point with density of states (60 atoms, 36 k-points, 216-point k-mesh for the density of states): 3.2 min on 16 vCPUs (Intel Xeon)."]}}